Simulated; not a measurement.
{"formula": "Y3RuSi3", "space_group": "C2/m", "property": "Mössbauer parameters", "of": {"nucleus": "99Ru"}, "method": {"name": "r²SCAN", "program": "dft", "known_error": "In our tests its isomer shifts missed 11 measured ones by 0.06 mm/s on average, of a range of 1.9."}, "notes": ["The parameters are for atoms at rest. Velocities are for the γ ray of 89.4 keV. The coupling is eQVzz, for the excited level's tabulated quadrupole moment Q of +231 mb (Stone, IAEA, INDC(NDS)-0833, 2021).", "The hyperfine field rests on the calculated magnetic order, leaves out its orbital and dipolar parts, which can be as large, and isn't given as a value. In our tests on two oxides, with parallel spins, it was 0.9 and 2.9 times the measured one.", "The isomer shift is against Ru metal, from the density at the nucleus by a straight line that is fitted to the measured shifts of 11 sites. Four of those are complex ions, which we calculated in salts of our own choice. We haven't compared this nucleus's calculated couplings with measured ones.", "The gradients are those of the magnetic state, whose order, uneven filling of the orbitals or slight distortion can give a site a gradient or an asymmetry that the structure's symmetry forbids.", "Where the asymmetry is near 1, the signs and Vzz's axis say little."], "caution": "The crystal's structure or ground state is in some doubt; see the notes after the results.", "structure": {"cell": {"a": 10.62, "b": 4.224, "c": 13.585, "beta": 111}, "sites": [["Y", "4i", 0.0213, 0, 0.3761], ["Y", "4i", 0.103, 0, 0.9209], ["Y", "4i", 0.2452, 0, 0.2279], ["Ru", "4i", 0.2525, 0, 0.5857], ["Si", "4i", 0.3601, 0, 0.4571], ["Si", "4i", 0.3901, 0, 0.9251], ["Si", "4i", 0.4475, 0, 0.7614]], "relaxed_in": "r²SCAN", "starting_structure": "a calculated one from the Alexandria database"}, "values": {"sites": {"Ru": {"isomer_shift_mm_per_s": -0.29, "quadrupole_coupling_mm_per_s": -0.3, "Vzz_1e21_V_per_m2": -3.9, "asymmetry": 0.9, "Vzz_axis": "at 63° to its shortest bond (to Si)", "contact_hyperfine_field_T": null}}}, "ground_state": {"method": "r²SCAN", "program": "dft", "energy_above_hull_meV_per_atom": 0, "magnetic_order": "ferromagnetic", "kind_of_order_is_decided_in_this_method": false}, "notes_on_the_results": {"notes": ["At Ru the calculation gives a contact hyperfine field of −0.8 T, counted as positive along the crystal's net spin moment.", "By Löwdin's projections, Ru's d orbitals hold 7.51 electrons, and dxy + dx²−y² − (dxz + dyz)/2 − dz² is −0.11, with z along the axis of Vzz. These counts move charge from anions to cations, so they compare only between sites with like neighbours, and to about 0.03 electron. A positive imbalance makes Vzz more positive, but uneven p orbitals, which aren't counted, often outweigh it.", "The remaining notes are on the crystal's structure and ground state.", "Learned potentials relaxed some other structures of this formula and put them higher, and DFT didn't calculate them, so one may still be lower.", "The magnetic order is undecided, since the lowest states are too close to rank with confidence. DFT often gives a metal weak moments that the real one lacks, so this one's may not be real."]}, "run_times": {"this_property": ["r²SCAN single point with electric field gradients, 2 runs (14 atoms, spin-polarised): 82 s (400 k-points) and 2.2 min (735 k-points) on 16 vCPUs (AMD EPYC).", "r²SCAN single point (14 atoms, 400 k-points, spin-polarised): 95 s on 16 vCPUs (AMD EPYC).", "Together these used 83 vCPU-minutes."]}}